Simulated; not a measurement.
{"series": "The resistance that guests add to the (011) twin boundary of TiSi2 (C54)", "what_changes": "the guest", "about": "These values are gathered from the members' own records, and the series may have further members that aren't given here. A pair of members is compared in the methods that have both. The methods disagree on it if two put it in opposite orders, each by more than any stated margin, and it's otherwise too close to tell if one is within that margin. Signs are counted likewise. A percentage is null where the mean size is within the margin. Agreement between methods doesn't show that they're right.", "quantities": [{"quantity": "the added specific resistance at 0.88 guests per nm², in fΩ m²", "methods_and_checks": [{"for": ["Ag in place of Si", "Ag in place of Ti", "Al in place of Si", "Al in place of Ti", "B as an interstitial", "B in place of Si", "C as an interstitial", "C in place of Si", "Cl in place of Si", "Cl in place of Ti", "Co in place of Ti", "F as an interstitial", "H as an interstitial", "Mg in place of Si", "Mg in place of Ti", "Mo in place of Si", "Mo in place of Ti", "N as an interstitial", "Ni in place of Si", "Ni in place of Ti", "O as an interstitial", "P in place of Si", "P in place of Ti", "Ru in place of Si", "Ru in place of Ti", "S in place of Si", "S in place of Ti", "Si in place of Ti", "Sn in place of Si", "Sn in place of Ti", "Ta in place of Si", "Ta in place of Ti", "Ti in place of Si", "W in place of Si", "W in place of Ti", "Zn in place of Si", "Zn in place of Ti"], "about": "Landauer transmission from plane-wave DFT, in r²SCAN, PBEsol and LAK (the meta-GGA of Lebeda, Aschebrock and Kümmel), across one flat, ordered boundary that r²SCAN relaxed from potentials' proposals. The resistance leaves out the perfect crystals' ballistic one. We found no usable measurement of what a known amount of an impurity adds to a boundary's resistance. On elemental metals' clean boundaries this method missed its lab check, as in earlier studies, since real polycrystals resisted up to several times as much. The guests are an ordered array, relaxed from the lowest site that a dilute search found."}, {"for": ["Co in place of Si", "Mn in place of Si", "Mn in place of Ti"], "about": "The resistance leaves out the perfect crystals' ballistic one. We found no usable measurement of what a known amount of an impurity adds to a boundary's resistance. On elemental metals' clean boundaries this method missed its lab check, as in earlier studies, since real polycrystals resisted up to several times as much. The guests are an ordered array, relaxed from the lowest site that a dilute search found."}], "members": [{"member": "Ag in place of Si", "note": "The clean boundary has 0.827 fΩ m² in r²SCAN. In r²SCAN and PBEsol and LAK this cell or the clean one lacks the second, refined self-consistent run, so their difference is less sure.", "r²SCAN": 0.321, "PBEsol": 0.323, "LAK": 0.314}, {"member": "Ag in place of Ti", "note": "The clean boundary has 0.827 fΩ m² in r²SCAN. In r²SCAN and PBEsol and LAK this cell or the clean one lacks the second, refined self-consistent run, so their difference is less sure.", "r²SCAN": 0.457, "PBEsol": 0.476, "LAK": 0.456}, {"member": "Al in place of Si", "note": "The clean boundary has 0.827 fΩ m² in r²SCAN. In r²SCAN the guest hardly binds to this boundary, if at all, so it wouldn't gather there. Its site lies 2.0 Å from the plane. In r²SCAN and PBEsol and LAK this cell or the clean one lacks the second, refined self-consistent run, so their difference is less sure.", "r²SCAN": 0.015, "PBEsol": 0.012, "LAK": 0.011}, {"member": "Al in place of Ti", "note": "The clean boundary has 0.827 fΩ m² in r²SCAN. In r²SCAN and PBEsol and LAK this cell or the clean one lacks the second, refined self-consistent run, so their difference is less sure.", "r²SCAN": 0.239, "PBEsol": 0.259, "LAK": 0.235}, {"member": "B as an interstitial", "note": "The clean boundary has 0.827 fΩ m² in r²SCAN. In r²SCAN and PBEsol and LAK this cell or the clean one lacks the second, refined self-consistent run, so their difference is less sure.", "r²SCAN": 0.167, "PBEsol": 0.169, "LAK": 0.168}, {"member": "B in place of Si", "note": "The clean boundary has 0.827 fΩ m² in r²SCAN. In r²SCAN and PBEsol and LAK this cell or the clean one lacks the second, refined self-consistent run, so their difference is less sure.", "r²SCAN": -0.014, "PBEsol": -0.018, "LAK": -0.014}, {"member": "C as an interstitial", "note": "The clean boundary has 0.824 fΩ m² in r²SCAN. In LAK this cell or the clean one lacks the second, refined self-consistent run, so their difference is less sure.", "r²SCAN": 0.334, "PBEsol": 0.344, "LAK": 0.328}, {"member": "C in place of Si", "note": "The clean boundary has 0.824 fΩ m² in r²SCAN. In LAK this cell or the clean one lacks the second, refined self-consistent run, so their difference is less sure.", "r²SCAN": 0.042, "PBEsol": 0.036, "LAK": 0.039}, {"member": "Cl in place of Si", "note": "The clean boundary has 0.824 fΩ m² in r²SCAN. In LAK this cell or the clean one lacks the second, refined self-consistent run, so their difference is less sure.", "r²SCAN": 0.169, "PBEsol": 0.165, "LAK": 0.178}, {"member": "Cl in place of Ti", "note": "The clean boundary has 0.827 fΩ m² in r²SCAN. In r²SCAN and PBEsol and LAK this cell or the clean one lacks the second, refined self-consistent run, so their difference is less sure.", "r²SCAN": 0.494, "PBEsol": 0.487, "LAK": 0.495}, {"member": "Co in place of Si", "r²SCAN": 0.249, "PBEsol": 0.344, "LDA": 0.353}, {"member": "Co in place of Ti", "note": "The clean boundary has 0.826 fΩ m² in r²SCAN. In r²SCAN the guest hardly binds to this boundary, if at all, so it wouldn't gather there. Its site lies 3.0 Å from the plane, inside a grain. In r²SCAN and PBEsol and LAK this cell or the clean one lacks the second, refined self-consistent run, so their difference is less sure.", "r²SCAN": 0.575, "PBEsol": 0.578, "LAK": 0.58}, {"member": "F as an interstitial", "note": "The clean boundary has 0.823 fΩ m² in r²SCAN. In r²SCAN and LAK this cell or the clean one lacks the second, refined self-consistent run, so their difference is less sure.", "r²SCAN": 0.272, "PBEsol": 0.284, "LAK": 0.268}, {"member": "H as an interstitial", "note": "The clean boundary has 0.823 fΩ m² in r²SCAN. In LAK this cell or the clean one lacks the second, refined self-consistent run, so their difference is less sure.", "r²SCAN": -0.031, "PBEsol": -0.024, "LAK": -0.032}, {"member": "Mg in place of Si", "note": "The clean boundary has 0.827 fΩ m² in r²SCAN. In r²SCAN the guest hardly binds to this boundary, if at all, so it wouldn't gather there. Its site lies 2.0 Å from the plane. In r²SCAN and PBEsol and LAK this cell or the clean one lacks the second, refined self-consistent run, so their difference is less sure.", "r²SCAN": 0.15, "PBEsol": 0.147, "LAK": 0.142}, {"member": "Mg in place of Ti", "note": "The clean boundary has 0.827 fΩ m² in r²SCAN. In r²SCAN and PBEsol and LAK this cell or the clean one lacks the second, refined self-consistent run, so their difference is less sure.", "r²SCAN": 0.328, "PBEsol": 0.347, "LAK": 0.323}, {"member": "Mn in place of Si", "r²SCAN": 0.244, "PBEsol": 0.278, "LDA": 0.285}, {"member": "Mn in place of Ti", "r²SCAN": 0.287, "PBEsol": 0.286, "LDA": 0.282}, {"member": "Mo in place of Si", "note": "The clean boundary has 0.826 fΩ m² in r²SCAN. In r²SCAN and PBEsol and LAK this cell or the clean one lacks the second, refined self-consistent run, so their difference is less sure.", "r²SCAN": 0.263, "PBEsol": 0.277, "LAK": 0.257}, {"member": "Mo in place of Ti", "note": "The clean boundary has 0.826 fΩ m² in r²SCAN. In r²SCAN the guest hardly binds to this boundary, if at all, so it wouldn't gather there. Its site lies 3.0 Å from the plane, inside a grain. In r²SCAN and PBEsol and LAK this cell or the clean one lacks the second, refined self-consistent run, so their difference is less sure.", "r²SCAN": 0.153, "PBEsol": 0.153, "LAK": 0.157}, {"member": "N as an interstitial", "note": "The clean boundary has 0.823 fΩ m² in r²SCAN. In LAK this cell or the clean one lacks the second, refined self-consistent run, so their difference is less sure.", "r²SCAN": 0.173, "PBEsol": 0.182, "LAK": 0.181}, {"member": "Ni in place of Si", "note": "The clean boundary has 0.826 fΩ m² in r²SCAN. In r²SCAN and PBEsol and LAK this cell or the clean one lacks the second, refined self-consistent run, so their difference is less sure.", "r²SCAN": 0.314, "PBEsol": 0.319, "LAK": 0.306}, {"member": "Ni in place of Ti", "note": "The clean boundary has 0.826 fΩ m² in r²SCAN. In r²SCAN and PBEsol and LAK this cell or the clean one lacks the second, refined self-consistent run, so their difference is less sure.", "r²SCAN": 0.424, "PBEsol": 0.443, "LAK": 0.427}, {"member": "O as an interstitial", "note": "The clean boundary has 0.823 fΩ m² in r²SCAN. In LAK this cell or the clean one lacks the second, refined self-consistent run, so their difference is less sure.", "r²SCAN": 0.214, "PBEsol": 0.226, "LAK": 0.217}, {"member": "P in place of Si", "note": "The clean boundary has 0.827 fΩ m² in r²SCAN. In r²SCAN the guest hardly binds to this boundary, if at all, so it wouldn't gather there. Its site lies 2.0 Å from the plane. In r²SCAN and PBEsol and LAK this cell or the clean one lacks the second, refined self-consistent run, so their difference is less sure.", "r²SCAN": 0.022, "PBEsol": 0.024, "LAK": 0.023}, {"member": "P in place of Ti", "note": "The clean boundary has 0.827 fΩ m² in r²SCAN. In r²SCAN and PBEsol and LAK this cell or the clean one lacks the second, refined self-consistent run, so their difference is less sure.", "r²SCAN": 0.316, "PBEsol": 0.323, "LAK": 0.315}, {"member": "Ru in place of Si", "note": "The clean boundary has 0.826 fΩ m² in r²SCAN. In r²SCAN and PBEsol and LAK this cell or the clean one lacks the second, refined self-consistent run, so their difference is less sure.", "r²SCAN": 0.325, "PBEsol": 0.34, "LAK": 0.326}, {"member": "Ru in place of Ti", "note": "The clean boundary has 0.826 fΩ m² in r²SCAN. In r²SCAN the guest hardly binds to this boundary, if at all, so it wouldn't gather there. Its site lies 3.0 Å from the plane, inside a grain. In r²SCAN and PBEsol and LAK this cell or the clean one lacks the second, refined self-consistent run, so their difference is less sure.", "r²SCAN": 0.39, "PBEsol": 0.388, "LAK": 0.399}, {"member": "S in place of Si", "note": "The clean boundary has 0.827 fΩ m² in r²SCAN. In r²SCAN the guest hardly binds to this boundary, if at all, so it wouldn't gather there. Its site lies 1.9 Å from the plane. In r²SCAN and PBEsol and LAK this cell or the clean one lacks the second, refined self-consistent run, so their difference is less sure.", "r²SCAN": 0.079, "PBEsol": 0.081, "LAK": 0.084}, {"member": "S in place of Ti", "note": "The clean boundary has 0.827 fΩ m² in r²SCAN. In r²SCAN and PBEsol and LAK this cell or the clean one lacks the second, refined self-consistent run, so their difference is less sure.", "r²SCAN": 0.329, "PBEsol": 0.335, "LAK": 0.331}, {"member": "Si in place of Ti", "note": "The clean boundary has 0.827 fΩ m² in r²SCAN. In r²SCAN and PBEsol and LAK this cell or the clean one lacks the second, refined self-consistent run, so their difference is less sure.", "r²SCAN": 0.186, "PBEsol": 0.202, "LAK": 0.182}, {"member": "Sn in place of Si", "note": "The clean boundary has 0.827 fΩ m² in r²SCAN. In r²SCAN and PBEsol and LAK this cell or the clean one lacks the second, refined self-consistent run, so their difference is less sure.", "r²SCAN": 0.032, "PBEsol": 0.032, "LAK": 0.028}, {"member": "Sn in place of Ti", "note": "The clean boundary has 0.827 fΩ m² in r²SCAN. In r²SCAN and PBEsol and LAK this cell or the clean one lacks the second, refined self-consistent run, so their difference is less sure.", "r²SCAN": 0.389, "PBEsol": 0.409, "LAK": 0.377}, {"member": "Ta in place of Si", "note": "The clean boundary has 0.827 fΩ m² in r²SCAN. In r²SCAN and PBEsol and LAK this cell or the clean one lacks the second, refined self-consistent run, so their difference is less sure.", "r²SCAN": 0.272, "PBEsol": 0.292, "LAK": 0.265}, {"member": "Ta in place of Ti", "note": "The clean boundary has 0.827 fΩ m² in r²SCAN. In r²SCAN the guest hardly binds to this boundary, if at all, so it wouldn't gather there. Its site lies 3.0 Å from the plane, inside a grain. In r²SCAN and PBEsol and LAK this cell or the clean one lacks the second, refined self-consistent run, so their difference is less sure.", "r²SCAN": 0.051, "PBEsol": 0.054, "LAK": 0.05}, {"member": "Ti in place of Si", "note": "The clean boundary has 0.827 fΩ m² in r²SCAN. In r²SCAN and PBEsol and LAK this cell or the clean one lacks the second, refined self-consistent run, so their difference is less sure.", "r²SCAN": 0.247, "PBEsol": 0.266, "LAK": 0.245}, {"member": "W in place of Si", "note": "The clean boundary has 0.827 fΩ m² in r²SCAN. In r²SCAN and PBEsol and LAK this cell or the clean one lacks the second, refined self-consistent run, so their difference is less sure.", "r²SCAN": 0.237, "PBEsol": 0.253, "LAK": 0.228}, {"member": "W in place of Ti", "note": "The clean boundary has 0.827 fΩ m² in r²SCAN. In r²SCAN the guest hardly binds to this boundary, if at all, so it wouldn't gather there. Its site lies 3.0 Å from the plane, inside a grain. In r²SCAN and PBEsol and LAK this cell or the clean one lacks the second, refined self-consistent run, so their difference is less sure.", "r²SCAN": 0.134, "PBEsol": 0.135, "LAK": 0.136}, {"member": "Zn in place of Si", "note": "The clean boundary has 0.827 fΩ m² in r²SCAN. In r²SCAN and PBEsol and LAK this cell or the clean one lacks the second, refined self-consistent run, so their difference is less sure.", "r²SCAN": 0.144, "PBEsol": 0.14, "LAK": 0.139}, {"member": "Zn in place of Ti", "note": "The clean boundary has 0.827 fΩ m² in r²SCAN. In r²SCAN and PBEsol and LAK this cell or the clean one lacks the second, refined self-consistent run, so their difference is less sure.", "r²SCAN": 0.386, "PBEsol": 0.403, "LAK": 0.377}], "agreement": {"margin": 0.025, "PBEsol against r²SCAN": {"on_each_member's_sign": {"agree": 36, "disagree": 0, "too_close_to_tell": 4}, "on_each_pair's_order": {"agree": 685, "disagree": 1, "too_close_to_tell": 94}, "mean_difference": 0.0098, "mean_absolute_difference_as_percent_of_the_mean_size": 4.9, "mean_absolute_difference_in_changes_between_members_as_percent_of_their_mean_size": 9.0}, "LAK against r²SCAN": {"on_each_member's_sign": {"agree": 34, "disagree": 0, "too_close_to_tell": 3}, "on_each_pair's_order": {"agree": 600, "disagree": 0, "too_close_to_tell": 66}, "mean_difference": -0.00154, "mean_absolute_difference_as_percent_of_the_mean_size": 1.9, "mean_absolute_difference_in_changes_between_members_as_percent_of_their_mean_size": 3.5}, "LDA against r²SCAN": {"on_each_member's_sign": {"agree": 3, "disagree": 0}, "on_each_pair's_order": {"agree": 0, "disagree": 1, "too_close_to_tell": 2}, "mean_difference": 0.0467, "mean_absolute_difference_as_percent_of_the_mean_size": 19.2, "mean_absolute_difference_in_changes_between_members_as_percent_of_their_mean_size": 253.5}}}, {"quantity": "the added specific resistance at 3.53 guests per nm², in fΩ m²", "methods_and_checks": [{"for": ["Ag in place of Si", "Ag in place of Ti", "Al in place of Si", "Al in place of Ti", "B as an interstitial", "B in place of Si", "C as an interstitial", "C in place of Si", "Cl in place of Si", "Cl in place of Ti", "Co in place of Ti", "F as an interstitial", "H as an interstitial", "Mg in place of Si", "Mg in place of Ti", "Mo in place of Si", "Mo in place of Ti", "N as an interstitial", "Ni in place of Si", "Ni in place of Ti", "O as an interstitial", "P in place of Si", "P in place of Ti", "Ru in place of Si", "Ru in place of Ti", "S in place of Si", "S in place of Ti", "Si in place of Ti", "Sn in place of Si", "Sn in place of Ti", "Ta in place of Si", "Ta in place of Ti", "Ti in place of Si", "W in place of Si", "W in place of Ti", "Zn in place of Si", "Zn in place of Ti"], "about": "Landauer transmission from plane-wave DFT, in r²SCAN, PBEsol and LAK (the meta-GGA of Lebeda, Aschebrock and Kümmel), across one flat, ordered boundary that r²SCAN relaxed from potentials' proposals. The resistance leaves out the perfect crystals' ballistic one. We found no usable measurement of what a known amount of an impurity adds to a boundary's resistance. On elemental metals' clean boundaries this method missed its lab check, as in earlier studies, since real polycrystals resisted up to several times as much. The guests are an ordered array, relaxed from the lowest site that a dilute search found."}, {"for": ["Co in place of Si", "Mn in place of Si", "Mn in place of Ti"], "about": "The resistance leaves out the perfect crystals' ballistic one. We found no usable measurement of what a known amount of an impurity adds to a boundary's resistance. On elemental metals' clean boundaries this method missed its lab check, as in earlier studies, since real polycrystals resisted up to several times as much. The guests are an ordered array, relaxed from the lowest site that a dilute search found."}], "members": [{"member": "Ag in place of Si", "note": "The clean boundary has 0.827 fΩ m² in r²SCAN. In r²SCAN and PBEsol and LAK this cell or the clean one lacks the second, refined self-consistent run, so their difference is less sure.", "r²SCAN": 1.04, "PBEsol": 1.04, "LAK": 1.05}, {"member": "Ag in place of Ti", "note": "The clean boundary has 0.827 fΩ m² in r²SCAN. In r²SCAN and PBEsol and LAK this cell or the clean one lacks the second, refined self-consistent run, so their difference is less sure.", "r²SCAN": 3.0, "PBEsol": 2.96, "LAK": 2.9}, {"member": "Al in place of Si", "note": "The clean boundary has 0.827 fΩ m² in r²SCAN. In r²SCAN the guest hardly binds to this boundary, if at all, so it wouldn't gather there. Its site lies 2.0 Å from the plane. In r²SCAN and PBEsol and LAK this cell or the clean one lacks the second, refined self-consistent run, so their difference is less sure.", "r²SCAN": 0.138, "PBEsol": 0.135, "LAK": 0.125}, {"member": "Al in place of Ti", "note": "The clean boundary has 0.827 fΩ m² in r²SCAN. In r²SCAN and PBEsol and LAK this cell or the clean one lacks the second, refined self-consistent run, so their difference is less sure.", "r²SCAN": 1.16, "PBEsol": 1.2, "LAK": 1.11}, {"member": "B as an interstitial", "note": "The clean boundary has 0.827 fΩ m² in r²SCAN. In r²SCAN and PBEsol and LAK this cell or the clean one lacks the second, refined self-consistent run, so their difference is less sure.", "r²SCAN": 1.12, "PBEsol": 1.12, "LAK": 1.12}, {"member": "B in place of Si", "note": "The clean boundary has 0.827 fΩ m² in r²SCAN. In r²SCAN and PBEsol and LAK this cell or the clean one lacks the second, refined self-consistent run, so their difference is less sure.", "r²SCAN": 0.015, "PBEsol": 0.015, "LAK": 0.014}, {"member": "C as an interstitial", "note": "The clean boundary has 0.824 fΩ m² in r²SCAN.", "r²SCAN": 1.23, "PBEsol": 1.23, "LAK": 1.21}, {"member": "C in place of Si", "note": "The clean boundary has 0.824 fΩ m² in r²SCAN.", "r²SCAN": 0.174, "PBEsol": 0.153, "LAK": 0.173}, {"member": "Cl in place of Si", "note": "The clean boundary has 0.824 fΩ m² in r²SCAN.", "r²SCAN": 1.45, "PBEsol": 1.32, "LAK": 1.53}, {"member": "Cl in place of Ti", "note": "The clean boundary has 0.827 fΩ m² in r²SCAN. In r²SCAN and PBEsol and LAK this cell or the clean one lacks the second, refined self-consistent run, so their difference is less sure.", "r²SCAN": 1.0, "PBEsol": 1.01, "LAK": 1.04}, {"member": "Co in place of Si", "r²SCAN": 0.917, "PBEsol": 1.14, "LDA": 1.15}, {"member": "Co in place of Ti", "note": "The clean boundary has 0.826 fΩ m² in r²SCAN. In r²SCAN the guest hardly binds to this boundary, if at all, so it wouldn't gather there. Its site lies 3.0 Å from the plane, inside a grain. In r²SCAN and PBEsol and LAK this cell or the clean one lacks the second, refined self-consistent run, so their difference is less sure.", "r²SCAN": 1.73, "PBEsol": 1.8, "LAK": 1.7}, {"member": "F as an interstitial", "note": "The clean boundary has 0.823 fΩ m² in r²SCAN.", "r²SCAN": 1.27, "PBEsol": 1.29, "LAK": 1.25}, {"member": "H as an interstitial", "note": "The clean boundary has 0.823 fΩ m² in r²SCAN.", "r²SCAN": -0.082, "PBEsol": -0.055, "LAK": -0.079}, {"member": "Mg in place of Si", "note": "The clean boundary has 0.827 fΩ m² in r²SCAN. In r²SCAN the guest hardly binds to this boundary, if at all, so it wouldn't gather there. Its site lies 2.0 Å from the plane. In r²SCAN and PBEsol and LAK this cell or the clean one lacks the second, refined self-consistent run, so their difference is less sure.", "r²SCAN": 0.804, "PBEsol": 0.822, "LAK": 0.787}, {"member": "Mg in place of Ti", "note": "The clean boundary has 0.827 fΩ m² in r²SCAN. In r²SCAN and PBEsol and LAK this cell or the clean one lacks the second, refined self-consistent run, so their difference is less sure.", "r²SCAN": 1.44, "PBEsol": 1.54, "LAK": 1.39}, {"member": "Mn in place of Si", "r²SCAN": 0.89, "PBEsol": 1.05, "LDA": 1.08}, {"member": "Mn in place of Ti", "r²SCAN": 0.865, "PBEsol": 1.37, "LDA": 1.36}, {"member": "Mo in place of Si", "note": "The clean boundary has 0.826 fΩ m² in r²SCAN. In r²SCAN and PBEsol and LAK this cell or the clean one lacks the second, refined self-consistent run, so their difference is less sure.", "r²SCAN": 0.85, "PBEsol": 0.885, "LAK": 0.845}, {"member": "Mo in place of Ti", "note": "The clean boundary has 0.826 fΩ m² in r²SCAN. In r²SCAN the guest hardly binds to this boundary, if at all, so it wouldn't gather there. Its site lies 3.0 Å from the plane, inside a grain. In r²SCAN and PBEsol and LAK this cell or the clean one lacks the second, refined self-consistent run, so their difference is less sure.", "r²SCAN": 0.625, "PBEsol": 0.622, "LAK": 0.643}, {"member": "N as an interstitial", "note": "The clean boundary has 0.823 fΩ m² in r²SCAN.", "r²SCAN": 0.783, "PBEsol": 0.78, "LAK": 0.811}, {"member": "Ni in place of Si", "note": "The clean boundary has 0.826 fΩ m² in r²SCAN. In r²SCAN and PBEsol and LAK this cell or the clean one lacks the second, refined self-consistent run, so their difference is less sure.", "r²SCAN": 1.13, "PBEsol": 1.13, "LAK": 1.13}, {"member": "Ni in place of Ti", "note": "The clean boundary has 0.826 fΩ m² in r²SCAN. In r²SCAN and PBEsol and LAK this cell or the clean one lacks the second, refined self-consistent run, so their difference is less sure.", "r²SCAN": 1.47, "PBEsol": 1.53, "LAK": 1.43}, {"member": "O as an interstitial", "note": "The clean boundary has 0.823 fΩ m² in r²SCAN.", "r²SCAN": 0.842, "PBEsol": 0.863, "LAK": 0.862}, {"member": "P in place of Si", "note": "The clean boundary has 0.827 fΩ m² in r²SCAN. In r²SCAN the guest hardly binds to this boundary, if at all, so it wouldn't gather there. Its site lies 2.0 Å from the plane. In r²SCAN and PBEsol and LAK this cell or the clean one lacks the second, refined self-consistent run, so their difference is less sure.", "r²SCAN": 0.172, "PBEsol": 0.175, "LAK": 0.181}, {"member": "P in place of Ti", "note": "The clean boundary has 0.827 fΩ m² in r²SCAN. In r²SCAN and PBEsol and LAK this cell or the clean one lacks the second, refined self-consistent run, so their difference is less sure.", "r²SCAN": 1.21, "PBEsol": 1.23, "LAK": 1.22}, {"member": "Ru in place of Si", "note": "The clean boundary has 0.826 fΩ m² in r²SCAN. In r²SCAN and PBEsol and LAK this cell or the clean one lacks the second, refined self-consistent run, so their difference is less sure.", "r²SCAN": 1.19, "PBEsol": 1.2, "LAK": 1.16}, {"member": "Ru in place of Ti", "note": "The clean boundary has 0.826 fΩ m² in r²SCAN. In r²SCAN the guest hardly binds to this boundary, if at all, so it wouldn't gather there. Its site lies 3.0 Å from the plane, inside a grain. In r²SCAN and PBEsol and LAK this cell or the clean one lacks the second, refined self-consistent run, so their difference is less sure.", "r²SCAN": 1.93, "PBEsol": 1.96, "LAK": 1.93}, {"member": "S in place of Si", "note": "The clean boundary has 0.827 fΩ m² in r²SCAN. In r²SCAN the guest hardly binds to this boundary, if at all, so it wouldn't gather there. Its site lies 1.9 Å from the plane. In r²SCAN and PBEsol and LAK this cell or the clean one lacks the second, refined self-consistent run, so their difference is less sure.", "r²SCAN": 0.555, "PBEsol": 0.535, "LAK": 0.582}, {"member": "S in place of Ti", "note": "The clean boundary has 0.827 fΩ m² in r²SCAN. In r²SCAN and PBEsol and LAK this cell or the clean one lacks the second, refined self-consistent run, so their difference is less sure.", "r²SCAN": 1.15, "PBEsol": 1.14, "LAK": 1.19}, {"member": "Si in place of Ti", "note": "The clean boundary has 0.827 fΩ m² in r²SCAN. In r²SCAN and PBEsol and LAK this cell or the clean one lacks the second, refined self-consistent run, so their difference is less sure.", "r²SCAN": 0.822, "PBEsol": 0.831, "LAK": 0.805}, {"member": "Sn in place of Si", "note": "The clean boundary has 0.827 fΩ m² in r²SCAN. In r²SCAN and PBEsol and LAK this cell or the clean one lacks the second, refined self-consistent run, so their difference is less sure.", "r²SCAN": 0.171, "PBEsol": 0.177, "LAK": 0.164}, {"member": "Sn in place of Ti", "note": "The clean boundary has 0.827 fΩ m² in r²SCAN. In r²SCAN and PBEsol and LAK this cell or the clean one lacks the second, refined self-consistent run, so their difference is less sure.", "r²SCAN": 1.29, "PBEsol": 1.26, "LAK": 1.34}, {"member": "Ta in place of Si", "note": "The clean boundary has 0.827 fΩ m² in r²SCAN. In r²SCAN and PBEsol and LAK this cell or the clean one lacks the second, refined self-consistent run, so their difference is less sure.", "r²SCAN": 0.892, "PBEsol": 0.897, "LAK": 0.91}, {"member": "Ta in place of Ti", "note": "The clean boundary has 0.827 fΩ m² in r²SCAN. In r²SCAN the guest hardly binds to this boundary, if at all, so it wouldn't gather there. Its site lies 3.0 Å from the plane, inside a grain. In r²SCAN and PBEsol and LAK this cell or the clean one lacks the second, refined self-consistent run, so their difference is less sure.", "r²SCAN": 0.261, "PBEsol": 0.264, "LAK": 0.263}, {"member": "Ti in place of Si", "note": "The clean boundary has 0.827 fΩ m² in r²SCAN. In r²SCAN and PBEsol and LAK this cell or the clean one lacks the second, refined self-consistent run, so their difference is less sure.", "r²SCAN": 0.886, "PBEsol": 0.914, "LAK": 0.894}, {"member": "W in place of Si", "note": "The clean boundary has 0.827 fΩ m² in r²SCAN. In r²SCAN and PBEsol and LAK this cell or the clean one lacks the second, refined self-consistent run, so their difference is less sure.", "r²SCAN": 0.829, "PBEsol": 0.868, "LAK": 0.817}, {"member": "W in place of Ti", "note": "The clean boundary has 0.827 fΩ m² in r²SCAN. In r²SCAN the guest hardly binds to this boundary, if at all, so it wouldn't gather there. Its site lies 3.0 Å from the plane, inside a grain. In r²SCAN and PBEsol and LAK this cell or the clean one lacks the second, refined self-consistent run, so their difference is less sure.", "r²SCAN": 0.568, "PBEsol": 0.567, "LAK": 0.579}, {"member": "Zn in place of Si", "note": "The clean boundary has 0.827 fΩ m² in r²SCAN. In r²SCAN and PBEsol and LAK this cell or the clean one lacks the second, refined self-consistent run, so their difference is less sure.", "r²SCAN": 0.704, "PBEsol": 0.703, "LAK": 0.698}, {"member": "Zn in place of Ti", "note": "The clean boundary has 0.827 fΩ m² in r²SCAN. In r²SCAN and PBEsol and LAK this cell or the clean one lacks the second, refined self-consistent run, so their difference is less sure.", "r²SCAN": 2.1, "PBEsol": 2.17, "LAK": 2.0}], "agreement": {"margin": 0.025, "PBEsol against r²SCAN": {"on_each_member's_sign": {"agree": 39, "disagree": 0, "too_close_to_tell": 1}, "on_each_pair's_order": {"agree": 726, "disagree": 17, "too_close_to_tell": 37}, "mean_difference": 0.0313, "mean_absolute_difference_as_percent_of_the_mean_size": 4.6, "mean_absolute_difference_in_changes_between_members_as_percent_of_their_mean_size": 11.4}, "LAK against r²SCAN": {"on_each_member's_sign": {"agree": 36, "disagree": 0, "too_close_to_tell": 1}, "on_each_pair's_order": {"agree": 638, "disagree": 1, "too_close_to_tell": 27}, "mean_difference": -0.00392, "mean_absolute_difference_as_percent_of_the_mean_size": 2.5, "mean_absolute_difference_in_changes_between_members_as_percent_of_their_mean_size": 5.6}, "LDA against r²SCAN": {"on_each_member's_sign": {"agree": 3, "disagree": 0}, "on_each_pair's_order": {"agree": 1, "disagree": 1, "too_close_to_tell": 1}, "mean_difference": 0.306, "mean_absolute_difference_as_percent_of_the_mean_size": 34.4, "mean_absolute_difference_in_changes_between_members_as_percent_of_their_mean_size": 586.5}}}]}